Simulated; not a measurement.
{"formula": "MnAu3Zn4", "space_group": "I4/mmm", "property": "optical response and colour of a metal", "method": {"name": "r²SCAN", "program": "dft", "known_error": "In our tests on 21 metals, its reflectance near 633 nm missed the measured one by 4 percentage points in the median, but by 19 to 28 in copper, TiN and AuAl₂, and in an earlier test by 38 in VN."}, "notes": ["The spectrum is that of independent particles, without local fields or spin–orbit coupling. The free electrons' damping isn't calculated, but taken as 0.1 eV. The transitions between bands are smeared by 0.1 eV, and their lifetimes, which would smooth peaks and dips, are left out.", "A reflectance is a flat surface's at normal incidence, and the colour is that of its mirror reflection in daylight. They and ε are means over polarisations. The film is free-standing and has that mean ε, and the sunlight is AM1.5G. The sphere is far smaller than the wavelength, and a value for a range is a mean over photon energy. The dip is the lowest clear local minimum from 390 to 750 nm, and its place is only rough.", "r²SCAN puts the filled d bands of Au too high, so any transitions from them begin too low, in a true metal by some tenths of an eV. These are the figures of the magnetic order that is given, and can change much with that order. The plasma energy and colour can be far off if the moments are false.", "The lowest plasmon is taken as the first energy at which ε₁ rises through zero with an ε₂ under 2, or under 5 if that zero is sharp. The strongest peak of energy loss can lie far higher. Over 8 eV ε₁ often grazes zero, so the plasmon can be many eV wide, and another zero could have counted. Its energy hasn't been tested against measurement.", "The remaining notes are on the crystal's structure and ground state.", "r²SCAN can give a metal moments that are too large, or that the real one lacks, and can choose the wrong order."], "values": {"unscreened_plasma_energy_of_free_electrons_eV": 7.2, "least_unscreened_plasma_energy_over_polarisations_eV": 6.41, "polarisation_of_plasmon_and_onset": "across c", "lowest_plasmon_eV": 11.48, "interband_onset_eV": null, "reflectance_percent": {"450 nm": 63, "550 nm": 56, "633 nm": 58, "650 nm": 60}, "permittivity_at_633_nm": {"ε1": -5.0, "ε2": 17}, "dip_in_reflectance": {"wavelength_nm": 600, "reflectance_percent": 56}, "interband_ε2": {"0.5 eV": 41, "0.75 eV": 23, "1 eV": 19, "1.25 eV": 18, "1.5 eV": 21, "2 eV": 17, "3 eV": 14, "5 eV": 4.4}, "plasmonic_quality_−ε1/ε2_at_633_nm": 0.29, "colour_CIELAB": {"L*": 80, "a*": 1, "b*": -5, "C*": 5}, "sunlight_absorbed_by_an_opaque_piece_percent": 31, "daylight_through_a_10_nm_film_percent": 22, "width_of_hyperbolic_range_eV": 0.0, "absorption_of_a_small_sphere_in_water_um2_per_um3": {"400 to 700 nm": 14, "700 to 1350 nm": 4.8}, "mean_interband_ε2_from_800_to_2500_nm": 22}, "structure": {"cell": {"a": 4.568, "c": 11.8}, "sites": [["Mn", "2a", 0, 0, 0], ["Au", "2b", 0, 0, 0.5], ["Au", "4e", 0, 0, 0.2374], ["Zn", "8g", 0, 0.5, 0.1241]], "relaxed_in": "r²SCAN", "starting_structure": "a calculated one from the Alexandria database"}, "ground_state": {"method": "r²SCAN", "program": "dft", "energy_above_hull_meV_per_atom": 28, "magnetic_order": "ferromagnetic"}, "notes_on_the_results": {"notes": ["The free electrons' plasma energy is 7.20 eV (7.6 across c and 6.4 along c). The plasmon is given for light polarised across c, where the crystal conducts best. That polarisation's ε₁ first rises through zero at 7.99 eV, but with an ε₂ of 2.8 that is too damped to count as a plasmon. With such a loss a zero counts only if its width is under a fifth of its energy, and this one's width is 7.00 eV. The lowest zero that is sharp, or has little loss, is the plasmon at 11.48 eV.", "Up to 8 eV, the mean ε₂ of the transitions between bands has a local peak of 22 at 2.4 eV. For light polarised across c, the ε₂ of the transitions between bands is already over 1 at 0.3 eV, the lowest energy that is looked at, so no onset is given. A clear window, in which it stays under 1 just above the plasmon, is looked for only where the plasmon lies under 5 eV.", "At 633 nm, depending on the polarisation, it reflects 56% across c and 61% along c, a contrast of 5 points.", "The absorption of a small sphere of it in water has no strong, clear peak between 0.5 and 5 eV, but rises to 117 μm² per μm³ by 5 eV. The sphere's plasmon needs ε₁ near −3.5 and a small ε₂.", "From 7.72 eV to 8 eV, the highest that is looked at, ε₁ is negative for one polarisation and positive for another. But to count as hyperbolic it has to be larger in size than ε₂ in both, and no such range is 0.05 eV wide. Within that stretch it comes nearest at 7.89 eV, where ε is −0.10 + 2.8i across c and 0.11 + 3.2i along c."]}, "run_times": {"this_property": ["r²SCAN single point with independent-particle optics (8 atoms, 864 k-points, 107 bands, k·p interpolation between the k-points, spin-polarised): 2.5 min on 4 vCPUs (AMD EPYC)."]}}